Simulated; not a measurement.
{"formula": "Pt2ZrGa", "space_group": "Cmcm", "property": "relaxed structure and formation energy", "method": {"name": "r²SCAN", "program": "our DFT code", "known_error": "On alloys and other crystals with few anions or none in our tests, it missed measured formation enthalpies by 0.05 eV per atom and volumes by 1.5% on average. Its competing phases and elements may have used one too. Put on one zero, their energies agreed within 0.13 meV per atom in nine of ten, but about one magnetic run in fifty ended in another state."}, "notes": ["A learned potential took the relaxation's first steps, and DFT finished it. No distortion of lower symmetry was looked for, except any that an order of spins or orbitals brings, so the crystal may be unstable against one.", "The values with spin–orbit coupling rest on a further run, with no atom moved. All the others leave it out. In our tests on six compounds, our DFT code and VASP differed by 0.01 eV per atom on average in the coupling's effect on the formation energy.", "The hull is built from a list of measured and predicted phases of these elements, in the same method. Most of those were relaxed by a learned potential and then loosely by DFT, which in a few left the potential's cell as it was.", "In our tests the cohesive energies of 22 transition metals missed by 0.4 eV per atom on average, and a compound carries its elements' errors in proportion.", "The states at the Fermi level are averaged over about 0.1 eV.", "The formation energy is relative to fcc Pt, ω-Zr (lower in r²SCAN than its usual form) and α-Ga."], "values": {"formation_energy_eV_per_atom": -1.055, "energy_above_hull_meV_per_atom": 34, "cohesive_energy_eV_per_atom": 6.03, "band_gap_eV": 0.0, "states_at_fermi_level_per_eV_per_atom": 0.26, "unenhanced_sommerfeld_coefficient_mJ_per_K2_per_mol_of_atoms": 0.61, "density_g_per_cm3": 13.68, "volume_Å3_per_atom": 16.73, "magnetic_order": "none", "formation_energy_with_spin_orbit_eV_per_atom": -1.032, "band_gap_with_spin_orbit_eV": 0.0, "states_at_fermi_level_with_spin_orbit_per_eV_per_atom": 0.27, "dimensions_of_bonding": 3, "is_polar": false, "nearest_neighbours_Å": {"Pt–Ga": 2.54, "Zr–Ga": 2.89}, "neighbours": {"Pt": "3 Ga (1 at 2.54 and 2 at 2.57 Å), 4 Pt (1 at 2.75, 1 at 2.87 and 2 at 3.15 Å) and 4 Zr at 2.94 Å", "Zr": "3 Ga at 2.89 Å, 8 Pt at 2.94 Å and 4 Zr (2 at 3.65 and 2 at 3.69 Å) [2 more Pt at 3.63 Å]", "Ga": "6 Pt (2 at 2.54 and 4 at 2.57 Å) and 3 Zr at 2.89 Å"}, "shortest_distances_of_other_pairs_Å": {"Ga–Ga": 3.65}, "lowest_mixture_of_other_formulas": [{"formula": "ZrPtGa", "space_group": "P-62c", "share_of_atoms": 0.5, "formation_energy_eV_per_atom": -1.08, "structure_is_from": "the Materials Project"}, {"formula": "ZrPt3", "space_group": "P6_3/mmc", "share_of_atoms": 0.333, "formation_energy_eV_per_atom": -1.119, "structure_is_from": "the Materials Project"}, {"formula": "PtGa", "space_group": "P6_3/mmc", "share_of_atoms": 0.167, "formation_energy_eV_per_atom": -0.708, "structure_is_from": "Alexandria"}], "energy_above_that_mixture_meV_per_atom": -24}, "structure": {"cell": {"a": 3.653, "b": 10.254, "c": 7.146}, "sites": [["Pt", "8f", 0, 0.1296, 0.0492], ["Zr", "4c", 0, 0.4543, 0.25], ["Ga", "4c", 0, 0.7358, 0.25]], "relaxed_in": "r²SCAN", "before_relaxation": {"source": "a calculated one from the Alexandria database", "space_group": "Cmcm", "cell": {"a": 3.656, "b": 10.379, "c": 7.218}, "sites": [["Pt", "8f", 0, 0.1288, 0.0494], ["Zr", "4c", 0, 0.4555, 0.25], ["Ga", "4c", 0, 0.7368, 0.25]]}}, "notes_on_the_results": {"notes": ["The crystal lies 34 meV per atom above another structure of this formula, one from our own calculations in space group P6_3/mmc. That structure has a formation energy of −1.089 eV per atom and 17.2 Å³ per atom, and is listed with 8 atoms in its primitive cell. On its own mesh of k-points, that structure's gap is zero in r²SCAN.", "The relaxed crystal is itself among the listed phases, one from Alexandria.", "No lower state came from starting with parallel spins."]}, "run_times": {"relaxation_and_ground_state": ["The learned potential PET-MAD, first guess at the structure, which DFT may not use (8 atoms): 14 s on 4 vCPUs (AMD EPYC).", "Our DFT code, r²SCAN single point, 5 runs (8 atoms): from 10 s (240 k-points, light settings) to 23 s (750 k-points) on 4 vCPUs (AMD EPYC), summing to 77 s.", "Our DFT code, r²SCAN relaxation, 2 runs (8 atoms): 12 s (288 k-points, 7 steps) and 19 s (750 k-points, 6 steps) on 16 vCPUs (AMD EPYC).", "Our DFT code, r²SCAN single point with band energies (8 atoms, 384 k-points, bands at 295 k-points): 13 s on 16 vCPUs (AMD EPYC).", "Our DFT code, r²SCAN single point with density of states (8 atoms, 144 k-points, 1,152-point k-mesh for the density of states): 17 s on 4 vCPUs (AMD EPYC).", "Our DFT code, r²SCAN+SOC single point with density of states (8 atoms, 144 k-points, 1,152-point k-mesh for the density of states): 20 s on 16 vCPUs (AMD EPYC).", "Together these used 24 vCPU-minutes."]}}